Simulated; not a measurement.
{"formula": "InSb2O4Cl", "space_group": "P4/mmm", "property": "spin–orbit splittings at the band edges", "method": {"name": "r²SCAN with spin–orbit coupling", "program": "dft", "known_error": "In our tests on 11 semiconductors with no atom heavier than tellurium, r²SCAN's split-off energies were typically 5% under the measured ones (in Carrier and Wei, arXiv:cond-mat/0403409), while its gaps are usually too narrow, and its spin splittings have had only one test against measurement (Sakano et al., arXiv:1205.3005)."}, "notes": ["The bands, and so the gap, were made self-consistent with spin–orbit coupling, with no atom moved.", "The crystal has an inversion, which with time reversal keeps every level twofold, so no band's spins are split.", "The remaining notes are on the crystal's structure and ground state.", "The gap of an oxide of Zn, Cd, In or tetravalent Sn in r²SCAN is often half the real one."], "structure": {"cell": {"a": 3.721, "c": 8.759}, "sites": [["In", "1a", 0, 0, 0], ["Sb", "2h", 0.5, 0.5, 0.2749], ["O", "4i", 0, 0.5, 0.1529], ["Cl", "1b", 0, 0, 0.5]], "relaxed_in": "r²SCAN", "starting_structure": "a calculated one, made by putting other elements into a structure from the Materials Project or the Crystallography Open Database and relaxing it with the learned potential PET-OMat"}, "values": {"r²SCAN_gap_without_the_coupling_eV": 1.46, "r²SCAN_gap_with_the_coupling_eV": 1.43, "valence_top_at": "R", "conduction_bottom_at": "Γ", "valence_spin_splitting_meV": 0, "valence_spin_splitting_coefficient_α_eV_Å": 0, "conduction_spin_splitting_meV": 0, "conduction_spin_splitting_coefficient_α_eV_Å": 0}, "ground_state": {"method": "r²SCAN", "program": "dft", "energy_above_hull_meV_per_atom": 16, "magnetic_order": "none"}, "notes_on_the_results": {"notes": ["Without the coupling, neither edge is a threefold level that lies clear of the other bands, so no split-off energy is given."]}, "run_times": {"this_property": ["r²SCAN+SOC single point with band energies (8 atoms, 72 k-points, with a search for the band edges over many further k-points): 5 s on 16 vCPUs (AMD EPYC)."]}}